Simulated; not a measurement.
{"material": "amorphous Sn₅₁In₄₉ oxide", "nominal_atomic_percent": {"In": 17.79, "O": 63.7, "Sn": 18.51}, "how_its_cells_were_made": "The learned potential PET-MAD-S 1.6 cooled 6 melts of about 101 atoms (starting temperature 3600 to 3900 K) at 79 to 250 K/ps, with its pressure corrected to DFT's, to 45% of their starting temperature, and then to 300 K in a few ps. VASP, in r²SCAN+rVV10 without spin, then relaxed each glass's atoms and volume at 0 K. Springs kept the hot anions from pairing. So fast a quench leaves more disorder than a real glass has, and the composition may really crystallise or unmix.", "cells": 6, "density": {"method": "The volume that VASP's r²SCAN+rVV10 gave after the learned potential's quench.", "known_error": "It was 4% from the measured density (root mean square) in 45 oxide glasses and dense films.", "g_per_cm3": 6.7}, "thermal_conductivity": {"method": "Calculated by the harmonic theory of Allen and Feldman, in r²SCAN+rVV10 without spin, by our plane-wave PAW DFT code. That relaxed each cell's atoms again at its volume, to 0.003 eV/Å, and found its force constants by perturbation theory, at 500 eV and Γ. They were interpolated to 4×4×4 wavevectors, with the long-ranged forces of the Born charges. A mode's diffusivity sums its couplings to the others by the heat flux, and we gave that sum's delta function a Gaussian's standard deviation of 1 meV, which is four spacings of the lower half of the modes. The modes have Bose–Einstein statistics, and the structure is frozen at every temperature. Anharmonicity, the long free paths of sound waves, any electrons' heat and a film's interfaces are left out.", "known_error": "It usually reads low, and it failed its check on films. For about 55 bulk oxide glasses at room temperature, it gave a median 0.8 of the measured value, and 0.65 to 1.1 for eight in ten. About a quarter of those were measured as diffusivities, which we multiplied by our own heat capacities. For 19 oxide and nitride films the median was 0.8 too, but that range was 0.5 to 1.6, and it predicted the changes between one laboratory's films no better than assuming none. In–Zn and In–Ga–Zn oxides read 0.45 to 0.75, and no oxide of Hf or Zr could be checked. Other temperatures are nearly unchecked, and the cold values can be much lower still, as Si₃N₄'s was at 100 K.", "numerical_tests": "In tests on three to fourteen oxide cells each, other k-points, a higher cutoff or HSE06 moved the value at 300 K by under 2%. Twice the atoms moved Al₂O₃'s by 2%, and SiO₂'s by −1 ± 8%. VASP's force constants, with our own sum, agreed within 3% in two cells.", "at_300_k_w_per_m_k": 0.795, "its_standard_error_over_the_cells": 0.02, "by_cell_at_300_k_w_per_m_k": {"1": 0.742, "2": 0.819, "3": 0.84, "4": 0.785, "5": 0.765, "6": 0.815}, "thermal_diffusivity_at_300_k_mm2_per_s": 0.324, "by_temperature_w_per_m_k": {"100 K": 0.438, "150 K": 0.579, "200 K": 0.677, "250 K": 0.746, "300 K": 0.795, "400 K": 0.854, "500 K": 0.886, "600 K": 0.905}}, "minimum_thermal_conductivity": {"method": "Cahill and Pohl's formula, for comparison, with the speeds of sound from Voigt's averages of VASP's r²SCAN+rVV10 elastic constants. For those a learned potential proposed how the ions follow a strain.", "known_error": "For about 75 oxides and nitrides, the value at 300 K was a median 1.0 times the measured one, and 0.7 to 1.6 for eight in ten. Such cells' Young's moduli average about a fifth under the measured ones, so the speeds are probably a tenth low.", "longitudinal_and_transverse_speeds_km_per_s": [5.01, 2.54], "at_300_k_w_per_m_k": 0.91, "at_high_temperature_w_per_m_k": 1.0}, "thermodynamics": {"method": "Our harmonic sums over the same r²SCAN+rVV10 modes of our DFT code, at constant volume.", "known_error": "They weren't checked against measurements. They leave out anharmonicity, expansion, the glass transition and the configurational entropy.", "heat_capacity_j_per_g_k": {"100 K": 0.16, "150 K": 0.234, "200 K": 0.292, "250 K": 0.335, "300 K": 0.366, "400 K": 0.405, "500 K": 0.427, "600 K": 0.44}, "vibrational_entropy_at_300_k_j_per_k_and_mole_of_atoms": 21.0, "zero_point_energy_mev_per_atom": 64.9}, "vibrations": {"method": "Our sums over the same harmonic r²SCAN+rVV10 modes and Allen–Feldman diffusivities of our DFT code, with the cells pooled. A participation ratio is 1 where all atoms share a mode's energy equally.", "known_error": "They weren't checked against measurements. In four cells of various glasses, VASP's wavenumbers agreed within about 5 cm⁻¹ (root mean square). So small a cell describes the lowest band poorly, and overstates a localised mode's participation ratio.", "columns": ["per cent of the modes", "their mean diffusivity in mm²/s", "per cent of the conductivity at 300 K", "their mean participation ratio at Γ", "per cent of the infrared intensity at Γ, by the Born charges of every cell"], "by_wavenumber_per_cm": {"0 to 50": [1.7, 0.868, 6.0, 0.18, 0.3], "50 to 100": [8.6, 0.484, 16.5, 0.26, 1.2], "100 to 150": [11.1, 0.434, 18.6, 0.32, 2.2], "150 to 200": [9.9, 0.388, 14.5, 0.38, 4.8], "200 to 250": [9.3, 0.298, 10.1, 0.38, 6.0], "250 to 300": [7.6, 0.237, 6.3, 0.36, 8.2], "300 to 350": [5.7, 0.207, 3.9, 0.29, 8.8], "350 to 400": [5.8, 0.203, 3.6, 0.25, 9.8], "400 to 450": [6.2, 0.235, 4.2, 0.24, 13.1], "450 to 500": [6.5, 0.267, 4.6, 0.27, 14.6], "500 to 550": [6.3, 0.271, 4.1, 0.26, 10.6], "550 to 600": [5.9, 0.251, 3.3, 0.24, 7.1], "600 to 650": [5.2, 0.219, 2.3, 0.22, 5.9], "650 to 700": [5.0, 0.176, 1.6, 0.17, 3.9], "700 to 750": [3.4, 0.082, 0.5, 0.1, 1.9], "750 to 800": [1.4, 0.035, 0.1, 0.04, 1.2], "800 to 850": [0.1, 0.011, 0.0, 0.01, 0.1], "850 to 900": [0.1, 0.009, 0.0, 0.01, 0.2]}}, "dielectric_response": {"method": "Perturbation theory in r²SCAN+rVV10 by our DFT code, on a shifted 2×2×2 mesh, with the ions' part from the harmonic modes at Γ. One soft mode can dominate that part in a cell, so these are medians over every cell.", "known_error": "These weren't themselves checked against measurements. In 356 oxide cells both constants were a median 2% above those of a method in VASP, whose static constant erred by about 25% against measured oxides. That one was 1.6 to 1.8 times too high for five of nine films with much La or Zr, and only 0.4 to 0.6 of the four highest measured constants, those of Nb₂O₅, SrTa₂O₆, LaLuO₃ and a bismuth borate.", "electronic_dielectric_constant": 4.37, "static_dielectric_constant": 15.2, "mean_born_charges_e": {"In": 3.35, "O": -2.11, "Sn": 4.03}}, "notes_on_the_results": {"remarks": ["1 of the 6 melts showed Bragg peaks at first, and ended amorphous only when cooled again, faster."]}, "run_times": ["r²SCAN+rVV10 relaxation, perturbation theory with a field and Allen–Feldman sums in our DFT code, 6 runs (99 to 102 atoms): 634 to 869 s each on 16 vCPUs (AMD EPYC, Intel Xeon)."]}